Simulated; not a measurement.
{"material": "amorphous Ti₀.₇Y₀.₃O₁.₈₅ on 4H-SiC", "family": "amorphous insulators on GaN and silicon carbide", "design": {"channel": "4H-SiC", "host": "Ti", "guest": "Y", "share": 0.3, "nitrogen": 0}, "what": "one cell of amorphous Ti₀.₇Y₀.₃O₁.₈₅", "formula": "Ti24Y10O63", "method": "Quenched from the melt with the learned potential PET-MAD, which also gave the vibrations, and relaxed with its cell in r²SCAN (our DFT code). The gap with vibrations is from one snapshot, so its difference from the gap at rest is noisy. A gap is at Γ. It passes over one filled level for every 20 anions, and up to as many empty ones that are spread over fewer than ten atoms. The number of empty levels that are passed over is 2 in r²SCAN, 1 in HSE06, and in dielectric-dependent PBE0 1 at rest and 2 in the snapshot. So those four gaps may not all end on the same level. With 1 empty level passed over in each, and the same filled ones, the gaps would be 3.52, 4.74, 5.30 and 4.88 eV. Our DFT code is version 0.2.0, and VASP is version 6.6.1, in our patched build r10. PET-MAD gives forces in two ways, as the gradient of its energy and by a quicker direct prediction, which needn't agree with it. This cell was quenched with the gradient, and the glasses in the method's own check against measurements with the direct forces. The optical permittivity is from r²SCAN in VASP.", "check_against_measurements": {"summary": "Barriers for holes were compared with 18 photoemission values from three groups, mostly of simple oxides on GaN. A change of insulator within one group's values was 0.63 eV off, against 1.03 eV for predicting no change, but among the metal oxides alone it was hardly better than predicting no change. Barriers for electrons failed the same check (1.6 eV off, no better than no change), and oxynitrides, the interface's own dipole and the other properties are unchecked.", "properties": {"barrier for holes": {"bar": "missed, with an error in a change of 0.63 eV, where 0.5 was allowed and predicting no change gives 1.03", "least_change_taken_as_resolved": "0.65 eV"}}, "failed": {"barrier for electrons": "an error in a change of 1.63 eV, against a bar of 0.50 and 1.60 for predicting no change"}}, "known_limit": "Against 12 measured cases on GaN and SiC, ten of this method's conduction edges were within about 0.8 eV, as often high as low. MgO's was about 3 eV too low, and that of an oxide of Al and Ti 1.5 eV too high. So a change in the barrier for electrons between insulators was no better than predicting none.", "caveats": ["By our own rule, a cell is partly crystallised if its cations' strongest Bragg peak is over half a perfect crystal's. Glassy ones have 0.15 to 0.4 of it, and some lie between.", "The hybrid's gaps of these glasses can miss those of real films by about 2 eV either way. Silica's is 9.9 eV against a measured 8.9 (Afanas'ev and Stesmans, 2000), and MgO's barriers on GaN are 2.3 eV for holes and 0.1 for electrons, against a measured 1.2 and 2.8 (Supardan and colleagues, 2019)."], "quench_ps": 14.1, "partly_crystallised": false, "density_g_cm3": 3.893, "optical_permittivity_zz": 4.371, "gap_ev": {"r2scan": 3.602, "hse06": 4.737, "dielectric_dependent_pbe0": 5.299, "dielectric_dependent_pbe0_with_vibrations": 4.936}, "cations": {"Ti": {"anions_around": 5.25, "median_bond_angstrom": 1.901}, "Y": {"anions_around": 7.4, "median_bond_angstrom": 2.373}}, "largest_force_left_ev_angstrom": 0.047, "structure_from_learned_potential": {"lattice_angstrom": [[10.932, 0.0, 0.0], [0.0, 10.932, 0.0], [0.0, 0.0, 10.932]], "sites_fractional": [["Ti", 0.6611, 0.8717, 0.8527], ["O", 0.4881, 0.5314, 0.7575], ["O", 0.6147, 0.715, 0.3315], ["O", 0.7828, 0.9584, 0.914], ["Ti", 0.5988, 0.5532, 0.8816], ["Ti", 0.9157, 0.2134, 0.1469], ["Y", 0.6797, 0.3695, 0.0882], ["Ti", 0.024, 0.7103, 0.3553], ["O", 0.6348, 0.2052, 0.9549], ["O", 0.0383, 0.8499, 0.0827], ["O", 0.7418, 0.2351, 0.5669], ["Ti", 0.8896, 0.8045, 0.6253], ["O", 0.7571, 0.2082, 0.1983], ["O", 0.1604, 0.008, 0.4388], ["O", 0.7678, 0.8607, 0.4915], ["Y", 0.9572, 0.4539, 0.8945], ["Ti", 0.3269, 0.1661, 0.1634], ["O", 0.5386, 0.5224, 0.0309], ["Ti", 0.4159, 0.3887, 0.7192], ["O", 0.921, 0.1204, 0.4424], ["O", 0.0171, 0.0646, 0.2277], ["O", 0.0232, 0.8063, 0.5029], ["O", 0.9386, 0.3694, 0.4673], ["O", 0.7378, 0.8222, 0.7081], ["Y", 0.6091, 0.0593, 0.1074], ["Ti", 0.0439, 0.4455, 0.3332], ["O", 0.5751, 0.9786, 0.745], ["O", 0.7314, 0.7945, 0.1359], ["Y", 0.3561, 0.0912, 0.4872], ["Ti", 0.3707, 0.9221, 0.0127], ["Ti", 0.1594, 0.8781, 0.7972], ["O", 0.1727, 0.1891, 0.0558], ["O", 0.9072, 0.6469, 0.6638], ["O", 0.4132, 0.0958, 0.0223], ["Ti", 0.9267, 0.0307, 0.8548], ["Ti", 0.2208, 0.3316, 0.9843], ["O", 0.5192, 0.7763, 0.5687], ["Ti", 0.0817, 0.0027, 0.0792], ["O", 0.4847, 0.1634, 0.2367], ["O", 0.3909, 0.6858, 0.2724], ["Ti", 0.8873, 0.504, 0.5677], ["O", 0.2496, 0.9803, 0.1436], ["O", 0.6905, 0.9969, 0.2884], ["O", 0.5334, 0.2731, 0.7169], ["O", 0.7446, 0.5532, 0.1946], ["Y", 0.5448, 0.7169, 0.1177], ["Ti", 0.1967, 0.8415, 0.4943], ["O", 0.2259, 0.8933, 0.6433], ["O", 0.8871, 0.7759, 0.291], ["O", 0.9226, 0.6285, 0.9996], ["O", 0.3563, 0.8824, 0.4115], ["O", 0.2753, 0.6866, 0.5096], ["Y", 0.3869, 0.3783, 0.3348], ["O", 0.7417, 0.5257, 0.4894], ["Ti", 0.8515, 0.6705, 0.1416], ["Ti", 0.425, 0.6976, 0.4497], ["O", 0.2525, 0.1882, 0.3228], ["O", 0.5394, 0.9018, 0.9755], ["O", 0.0919, 0.2173, 0.5706], ["O", 0.1389, 0.4753, 0.0038], ["O", 0.8859, 0.3439, 0.0461], ["O", 0.3053, 0.1429, 0.681], ["O", 0.2743, 0.3931, 0.6317], ["O", 0.317, 0.9388, 0.8599], ["O", 0.0944, 0.0057, 0.8968], ["Ti", 0.1873, 0.2637, 0.6951], ["O", 0.8882, 0.1467, 0.746], ["Ti", 0.6424, 0.5392, 0.3602], ["Ti", 0.7307, 0.8457, 0.3198], ["O", 0.104, 0.3091, 0.837], ["Ti", 0.6182, 0.9021, 0.5891], ["O", 0.555, 0.0267, 0.501], ["Ti", 0.0783, 0.1311, 0.3688], ["O", 0.9759, 0.898, 0.7374], ["O", 0.1618, 0.783, 0.3012], ["O", 0.0111, 0.5877, 0.2234], ["Y", 0.6377, 0.1856, 0.3954], ["O", 0.3438, 0.3177, 0.8581], ["O", 0.4596, 0.2569, 0.4653], ["Y", 0.7217, 0.2698, 0.7752], ["O", 0.7279, 0.4462, 0.8851], ["O", 0.47, 0.9032, 0.1871], ["O", 0.0064, 0.5746, 0.4559], ["O", 0.1499, 0.7332, 0.858], ["O", 0.4877, 0.5379, 0.4393], ["O", 0.1981, 0.4492, 0.3498], ["Ti", 0.9093, 0.2275, 0.5644], ["O", 0.9337, 0.0991, 0.0179], ["O", 0.338, 0.3315, 0.1234], ["Ti", 0.3267, 0.8391, 0.2486], ["O", 0.8883, 0.3962, 0.6993], ["O", 0.5995, 0.3924, 0.289], ["Y", 0.4463, 0.1211, 0.8258], ["O", 0.3233, 0.7639, 0.0631], ["O", 0.0177, 0.2903, 0.2634], ["Y", 0.135, 0.6743, 0.05], ["O", 0.6409, 0.7077, 0.9092]]}, "structure_after_r2scan": {"lattice_angstrom": [[10.911, 0.031, 0.124], [0.031, 10.945, 0.166], [0.124, 0.166, 10.881]], "sites_fractional": [["Ti", 0.6617, 0.8733, 0.8564], ["O", 0.4876, 0.5383, 0.7625], ["O", 0.6123, 0.7133, 0.3365], ["O", 0.7789, 0.9643, 0.9171], ["Ti", 0.5979, 0.5562, 0.8851], ["Ti", 0.9178, 0.2148, 0.144], ["Y", 0.679, 0.3683, 0.0901], ["Ti", 0.0224, 0.7092, 0.3573], ["O", 0.6395, 0.2097, 0.9571], ["O", 0.0387, 0.849, 0.0857], ["O", 0.7403, 0.2312, 0.5668], ["Ti", 0.8888, 0.8021, 0.6296], ["O", 0.7606, 0.2079, 0.1999], ["O", 0.1569, 0.0043, 0.438], ["O", 0.7666, 0.8575, 0.4944], ["Y", 0.9559, 0.4632, 0.8889], ["Ti", 0.3306, 0.1693, 0.1579], ["O", 0.5372, 0.5215, 0.0361], ["Ti", 0.4188, 0.3969, 0.7203], ["O", 0.9238, 0.1185, 0.4444], ["O", 0.0186, 0.0663, 0.2266], ["O", 0.0221, 0.801, 0.5062], ["O", 0.9281, 0.3701, 0.4609], ["O", 0.7365, 0.8195, 0.7128], ["Y", 0.6128, 0.0572, 0.1038], ["Ti", 0.044, 0.4439, 0.3312], ["O", 0.5735, 0.9774, 0.7469], ["O", 0.7313, 0.8007, 0.1397], ["Y", 0.3511, 0.0818, 0.4901], ["Ti", 0.3704, 0.9214, 0.0127], ["Ti", 0.1632, 0.8825, 0.7951], ["O", 0.1744, 0.1876, 0.0495], ["O", 0.9048, 0.6428, 0.6678], ["O", 0.4163, 0.0939, 0.019], ["Ti", 0.9269, 0.0291, 0.8542], ["Ti", 0.2172, 0.3337, 0.9789], ["O", 0.5173, 0.7707, 0.5723], ["Ti", 0.0821, 0.0026, 0.0788], ["O", 0.4899, 0.1722, 0.2256], ["O", 0.3917, 0.6826, 0.2764], ["Ti", 0.886, 0.5034, 0.5664], ["O", 0.2492, 0.9779, 0.1413], ["O", 0.6879, 0.9973, 0.289], ["O", 0.535, 0.2795, 0.7143], ["O", 0.7416, 0.5588, 0.1948], ["Y", 0.5475, 0.7154, 0.1204], ["Ti", 0.195, 0.8362, 0.4966], ["O", 0.2318, 0.8984, 0.6397], ["O", 0.8841, 0.7737, 0.2945], ["O", 0.9232, 0.6333, 0.9997], ["O", 0.3548, 0.877, 0.4121], ["O", 0.2742, 0.683, 0.5184], ["Y", 0.3887, 0.3726, 0.3336], ["O", 0.7393, 0.5301, 0.4937], ["Ti", 0.8519, 0.6748, 0.143], ["Ti", 0.4249, 0.6938, 0.4541], ["O", 0.2563, 0.1835, 0.3192], ["O", 0.5396, 0.8981, 0.979], ["O", 0.0947, 0.2268, 0.5607], ["O", 0.1341, 0.4774, 0.0005], ["O", 0.8861, 0.3465, 0.0413], ["O", 0.3005, 0.1457, 0.6816], ["O", 0.2826, 0.3976, 0.6258], ["O", 0.3188, 0.9405, 0.8592], ["O", 0.0946, 0.0068, 0.8942], ["Ti", 0.187, 0.2709, 0.6859], ["O", 0.89, 0.1469, 0.7439], ["Ti", 0.6411, 0.5376, 0.3638], ["Ti", 0.7271, 0.8448, 0.3219], ["O", 0.1063, 0.3186, 0.8304], ["Ti", 0.6157, 0.8961, 0.5923], ["O", 0.5514, 0.019, 0.501], ["Ti", 0.0803, 0.1307, 0.3663], ["O", 0.9755, 0.8972, 0.7388], ["O", 0.1623, 0.7818, 0.3078], ["O", 0.0118, 0.5901, 0.2237], ["Y", 0.6372, 0.1815, 0.3944], ["O", 0.3474, 0.3209, 0.8589], ["O", 0.4568, 0.2448, 0.4621], ["Y", 0.7225, 0.273, 0.777], ["O", 0.7272, 0.4496, 0.8842], ["O", 0.4696, 0.9032, 0.1886], ["O", 0.0121, 0.5706, 0.4587], ["O", 0.1538, 0.7357, 0.8562], ["O", 0.4853, 0.532, 0.4431], ["O", 0.1983, 0.4446, 0.3458], ["Ti", 0.9069, 0.2259, 0.5625], ["O", 0.9348, 0.0996, 0.0171], ["O", 0.3331, 0.3338, 0.1189], ["Ti", 0.3266, 0.836, 0.2491], ["O", 0.888, 0.3933, 0.6977], ["O", 0.6024, 0.3912, 0.2929], ["Y", 0.4427, 0.1238, 0.8205], ["O", 0.3239, 0.7628, 0.0666], ["O", 0.0185, 0.2922, 0.2588], ["Y", 0.1361, 0.6727, 0.0477], ["O", 0.6451, 0.7076, 0.9171]]}, "run_times": ["r²SCAN and HSE06 on the channel's crystal in our DFT code (8 atoms): 8 s on 16 vCPUs (Intel Xeon).", "melt and quench of the insulator on the channel with PET-MAD, 10 runs (274 atoms): 628 to 1,758 s each on 16 vCPUs (AMD EPYC, Intel Xeon).", "r²SCAN relaxation of the stack in our DFT code, 10 runs (370 atoms): 175 to 387 s each on 16 vCPUs (AMD EPYC, Intel Xeon).", "melt, quench and vibrations of the glass with PET-MAD, on its energy's gradient, 6 runs (97 atoms): 3,360 to 3,659 s each on 4 vCPUs (AMD EPYC).", "r²SCAN relaxation of the glass in our DFT code, 6 runs (97 atoms): 145 to 357 s each on 16 vCPUs (AMD EPYC).", "levels of the glass in our DFT code, once with HSE06 and twice with dielectric-dependent PBE0, 6 runs (97 atoms): 196 to 452 s each on 16 vCPUs (AMD EPYC, Intel Xeon)."]}